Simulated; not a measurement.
{"formula": "CuMn2O4", "space_group": "I4_1/amd", "property": "vacancy", "of": {"defect": "Mn vacancy", "charge": 0}, "method": {"name": "r²SCAN+U (U = 1.7 eV on Mn) supercell, relaxed in a fixed cell", "program": "dft", "known_error": ""}, "notes": ["The remaining notes are on the crystal's structure and ground state.", "r²SCAN binds monovalent Cu in oxides too weakly against divalent Cu and the metal, by about 0.1 eV for each Cu atom in our test against measurement. So it makes Cu₂O unstable against CuO and Cu, though the real one is stable.", "r²SCAN+U can choose the wrong magnetic order, or give one to a crystal that really has none.", "With a U, an order of the d orbitals can distort a crystal far more than it really does."], "caution": "The crystal's structure or ground state is in some doubt; see the notes after the results.", "structure": {"origin_choice": 2, "cell": {"a": 5.797, "c": 8.796}, "sites": [["Cu", "4a", 0, 0.75, 0.125], ["Mn", "8d", 0, 0, 0.5], ["O", "16h", 0, 0.0261, 0.2574]], "relaxed_in": "r²SCAN+U (U = 1.7 eV on Mn)", "starting_structure": "a calculated one from the Materials Project"}, "values": {"formation_energy_with_its_atom_put_in_its_element_eV": null, "element_as": null, "change_of_net_moment_muB": null}, "ground_state": {"method": "r²SCAN+U", "program": "dft", "energy_above_hull_meV_per_atom": 33, "magnetic_order": "ferrimagnetic", "kind_of_order_is_decided_in_this_method": false}, "notes_on_the_results": {"notes": ["Its energy isn't settled. The crystal itself has a lower form, into which the defect lets it relax. With the atom put back, the supercell of 84 atoms relaxes to 4 meV per atom under the crystal, or 0.34 eV in all. There O has moved furthest, by 0.14 Å, and to within 0.1 Å the space group is Imma. In a metal, so small a gain may come from the sampling of k-points. In a supercell of 84 atoms that repeats every 10.2 Å, the calculation gave 4.06 eV for the vacancy, against Mn's fitted energy. The vacancy is set against the supercell relaxed without it, which lies 0.34 eV under the undistorted crystal. The cell's net moment changed by −7.00 μB. A lone vacancy's energy in this crystal may be very different, so nothing here counts as a value. A learned potential (PET-OMat) gave DFT its first guess.", "The remaining notes are on the crystal's structure and ground state.", "The crystal's relaxation began in space group Fd-3m with 14 atoms in the primitive cell, and didn't keep that symmetry.", "The crystal comes out as a metal with its U, which suits insulators: a U favours moments, and an order of charges or orbitals that would open a gap can be missed."]}, "run_times": {"this_property": ["The learned potential PET-OMat, relaxations of a supercell with a vacancy (83 atoms, 1 defect position): 91 s on 16 vCPUs (AMD EPYC).", "r²SCAN+U relaxation in a fixed cell, 2 runs (3×3×3 k-mesh, spin-polarised, 7 steps): 2.9 min (83 atoms) and 3.3 min (84 atoms) on 16 vCPUs (AMD EPYC).", "r²SCAN+U single point, 4 runs (spin-polarised): from 34 s (14 atoms, 1,080 k-points) to 9.6 min (83 atoms, 180 k-points) on 16 vCPUs, summing to 18 min.", "r²SCAN+U single point (14 atoms, 162 k-points, spin-polarised): 26 s on 4 vCPUs (AMD EPYC).", "Together these used 6.9 vCPU-hours.", "Its runs, timed or not, include those on the perfect crystal, but not any shared ones behind its element's energy."]}}